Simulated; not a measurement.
{"formula": "CaSO4", "space_group": "P2_1/c", "property": "phonon spectrum", "method": {"name": "harmonic phonons by finite displacements in r²SCAN", "program": "The DFT code for the forces and phonopy 4.13 for the interpolation, with our own scripts for the force constants and sums", "known_error": "In our tests of r²SCAN on insulators without moments, the highest optical frequency at Γ, without any longitudinal shift, was typically 1.3% from the measured one (91 crystals) and the entropy at 298 K 1.2% (62), with nine in ten within about 6 and 4%, but one soft polar mode was 30% too low."}, "notes": ["The force constants are from frozen waves at 8 distinct wavevectors, on a superlattice that is at least 12 Å across.", "The LO–TO splitting is from Born charges and ε∞ found by perturbation theory with r²SCAN.", "The optical frequencies at Γ are without the shift of the longitudinal modes.", "The sums over the modes are given whether or not the crystal survives to each temperature, and leave out anharmonicity and thermal expansion.", "An instability between the calculated wavevectors could be missed, as could a weak one to a uniform strain.", "The Debye temperature is that of a Debye spectrum with the same mean frequency, and can lie far from the usual one, which rests on the sound waves.", "The dispersion's lines are in the reciprocal axes of the conventional cell, and run from Γ up to the wave that doubles the primitive cell. A point with * is interpolated, which is least sure for the lowest branches, and can make a real mode imaginary. At ζ = 0 the longitudinal modes have their shift for that direction.", "Wavevectors q are in the reciprocal axes of the conventional cell.", "The remaining notes are on the crystal's structure and ground state.", "A real form can lie above another if it is made at high pressure or temperature. DFT can also misrank two forms, as r²SCAN puts rutile above anatase, and hcp Co above bcc.", "The gap in r²SCAN is typically 20 to 30% too narrow, by our tests."], "structure": {"cell": {"a": 6.357, "b": 6.893, "c": 8.092, "beta": 126.53}, "sites": [["Ca", "4e", 0.1847, 0.1555, 0.2809], ["S", "4e", 0.3104, 0.662, 0.1965], ["O", "4e", 0.1306, 0.6678, 0.6205], ["O", "4e", 0.1944, 0.5096, 0.2481], ["O", "4e", 0.3329, 0.6011, 0.0324], ["O", "4e", 0.4214, 0.2096, 0.1253]], "relaxed_in": "r²SCAN", "starting_structure": "a calculated one from the Materials Project"}, "values": {"has_imaginary_modes": false, "highest_frequency_cm-1": 1254, "optical_frequencies_at_gamma_cm-1": [87, 105, 110, 113, 129, 134, 140, 142, 143, 146, 155, 156, 160, 174, 176, 177, 180, 182, 190, 197, 199, 208, 208, 215, 215, 225, 225, 227, 231, 246, 248, 249, 260, 417, 427, 438, 445, 480, 496, 499, 505, 579, 585, 600, 602, 607, 610, 611, 628, 650, 657, 657, 662, 997, 997, 1001, 1006, 1077, 1081, 1082, 1114, 1123, 1130, 1133, 1142, 1159, 1169, 1174, 1181], "highest_longitudinal_frequency_at_gamma_cm-1": 1254, "frequencies_at_zone_boundary_cm-1": {"q = (0, 0, 1/2)": [64, 64, 83, 83, 109, 109, 117, 117, 138, 138, 146, 146, 161, 161, 165, 165, 166, 166, 181, 181, 189, 189, 200, 200, 210, 210, 217, 217, 233, 233, 239, 239, 244, 244, 262, 262, 420, 420, 444, 444, 487, 487, 503, 503, 582, 582, 598, 598, 615, 615, 624, 624, 653, 653, 661, 661, 998, 998, 1002, 1002, 1076, 1076, 1095, 1095, 1134, 1134, 1148, 1148, 1164, 1164, 1213, 1213], "q = (0, 1/2, 0)": [70, 70, 86, 86, 112, 112, 116, 116, 135, 135, 137, 137, 157, 157, 161, 161, 162, 162, 179, 179, 188, 188, 203, 203, 209, 209, 222, 222, 232, 232, 242, 242, 244, 244, 266, 266, 425, 425, 438, 438, 490, 490, 501, 501, 594, 594, 598, 598, 606, 606, 620, 620, 654, 654, 661, 661, 999, 999, 1001, 1001, 1081, 1081, 1121, 1121, 1135, 1135, 1151, 1151, 1161, 1161, 1189, 1189], "q = (0, 1/2, 1/2)": [75, 75, 97, 97, 108, 108, 126, 126, 136, 136, 152, 152, 160, 160, 165, 165, 177, 177, 177, 177, 191, 191, 200, 200, 214, 214, 218, 218, 229, 229, 232, 232, 246, 246, 251, 251, 430, 430, 435, 435, 489, 489, 501, 501, 589, 589, 595, 595, 617, 617, 618, 618, 655, 655, 660, 660, 999, 999, 1002, 1002, 1084, 1084, 1091, 1091, 1138, 1138, 1145, 1145, 1184, 1184, 1192, 1192], "q = (1/2, 0, 0)": [77, 80, 83, 96, 99, 118, 130, 133, 145, 149, 152, 152, 158, 165, 165, 172, 175, 179, 180, 184, 196, 197, 202, 207, 207, 210, 210, 219, 224, 232, 236, 248, 249, 269, 269, 272, 417, 425, 442, 443, 482, 483, 486, 505, 582, 586, 596, 605, 607, 611, 614, 620, 658, 662, 664, 666, 1000, 1001, 1001, 1002, 1072, 1088, 1090, 1102, 1105, 1127, 1139, 1144, 1157, 1167, 1213, 1250], "q = (1/2, 0, 1/2)": [79, 79, 87, 87, 103, 103, 128, 128, 132, 132, 148, 148, 162, 162, 175, 175, 182, 182, 188, 188, 192, 192, 201, 201, 208, 208, 219, 219, 226, 226, 235, 235, 249, 249, 280, 280, 420, 420, 442, 442, 485, 485, 495, 495, 584, 584, 600, 600, 607, 607, 620, 620, 662, 662, 668, 668, 999, 999, 1003, 1003, 1083, 1083, 1100, 1100, 1121, 1121, 1135, 1135, 1170, 1170, 1225, 1225], "q = (1/2, 1/2, 0)": [96, 96, 98, 98, 117, 117, 133, 133, 145, 145, 152, 152, 156, 156, 167, 167, 172, 172, 181, 181, 192, 192, 195, 195, 213, 213, 220, 220, 228, 228, 246, 246, 260, 260, 275, 275, 428, 428, 436, 436, 480, 480, 497, 497, 589, 589, 596, 596, 608, 608, 617, 617, 659, 659, 665, 665, 998, 998, 1002, 1002, 1080, 1080, 1093, 1093, 1114, 1114, 1140, 1140, 1178, 1178, 1222, 1222], "q = (1/2, 1/2, 1/2)": [97, 97, 102, 102, 111, 111, 115, 115, 129, 129, 155, 155, 157, 157, 175, 175, 177, 177, 189, 189, 190, 190, 206, 206, 207, 207, 212, 212, 230, 230, 244, 244, 250, 250, 273, 273, 424, 424, 437, 437, 488, 488, 491, 491, 592, 592, 594, 594, 609, 609, 617, 617, 664, 664, 665, 665, 999, 999, 1001, 1001, 1087, 1087, 1095, 1095, 1125, 1125, 1145, 1145, 1161, 1161, 1219, 1219]}, "dispersion_cm-1": {"(ζ, 0, 0)": {"ζ = 0": [0, 0, 0, 87, 105, 113, 113, 129, 134, 140, 142, 143, 146, 156, 157, 160, 174, 176, 180, 182, 190, 192, 197, 200, 208, 208, 215, 218, 225, 227, 231, 246, 248, 249, 260, 324, 417, 427, 438, 445, 480, 496, 499, 505, 579, 585, 602, 603, 607, 611, 612, 628, 657, 657, 662, 665, 997, 999, 1001, 1006, 1077, 1082, 1092, 1114, 1125, 1130, 1133, 1142, 1159, 1174, 1181, 1252], "ζ = 1/4*": [47, 53, 74, 91, 102, 120, 129, 132, 141, 145, 146, 153, 155, 157, 159, 166, 172, 179, 186, 188, 189, 195, 200, 200, 203, 212, 215, 218, 221, 226, 235, 243, 244, 252, 259, 307, 417, 426, 440, 444, 480, 489, 493, 505, 582, 584, 598, 602, 609, 610, 613, 625, 658, 659, 664, 665, 999, 1000, 1001, 1004, 1079, 1082, 1087, 1108, 1113, 1133, 1135, 1155, 1156, 1157, 1201, 1251], "ζ = 1/2": [77, 80, 83, 96, 99, 118, 130, 133, 145, 149, 152, 152, 158, 165, 165, 172, 175, 179, 180, 184, 196, 197, 202, 207, 207, 210, 210, 219, 224, 232, 236, 248, 249, 269, 269, 272, 417, 425, 442, 443, 482, 483, 486, 505, 582, 586, 596, 605, 607, 611, 614, 620, 658, 662, 664, 666, 1000, 1001, 1001, 1002, 1072, 1088, 1090, 1102, 1105, 1127, 1139, 1144, 1157, 1167, 1213, 1250]}, "(0, ζ, 0)": {"ζ = 0": [0, 0, 0, 87, 105, 110, 116, 129, 134, 142, 142, 143, 146, 155, 157, 160, 174, 176, 177, 180, 182, 190, 199, 208, 208, 215, 215, 222, 225, 225, 231, 240, 248, 249, 260, 304, 417, 427, 438, 445, 480, 496, 499, 505, 585, 594, 600, 602, 608, 610, 611, 628, 650, 657, 657, 662, 997, 999, 1001, 1006, 1081, 1082, 1114, 1123, 1130, 1131, 1142, 1159, 1160, 1169, 1181, 1199], "ζ = 1/4*": [36, 46, 77, 94, 98, 112, 118, 123, 124, 134, 141, 142, 143, 157, 162, 167, 168, 176, 176, 183, 185, 193, 198, 200, 210, 215, 217, 224, 227, 230, 231, 241, 245, 247, 259, 292, 419, 431, 433, 444, 483, 496, 498, 504, 587, 596, 599, 600, 606, 609, 615, 626, 651, 656, 659, 662, 998, 999, 1000, 1004, 1081, 1081, 1115, 1123, 1132, 1139, 1140, 1156, 1159, 1168, 1183, 1196], "ζ = 1/2": [70, 70, 86, 86, 112, 112, 116, 116, 135, 135, 137, 137, 157, 157, 161, 161, 162, 162, 179, 179, 188, 188, 203, 203, 209, 209, 222, 222, 232, 232, 242, 242, 244, 244, 266, 266, 425, 425, 438, 438, 490, 490, 501, 501, 594, 594, 598, 598, 606, 606, 620, 620, 654, 654, 661, 661, 999, 999, 1001, 1001, 1081, 1081, 1121, 1121, 1135, 1135, 1151, 1151, 1161, 1161, 1189, 1189]}, "(0, 0, ζ)": {"ζ = 0": [0, 0, 0, 87, 105, 111, 113, 129, 134, 140, 142, 143, 146, 156, 156, 160, 174, 176, 180, 182, 190, 195, 197, 208, 208, 214, 215, 222, 225, 227, 231, 246, 248, 248, 249, 302, 417, 427, 438, 445, 480, 496, 499, 505, 579, 585, 602, 606, 607, 611, 623, 628, 650, 657, 657, 662, 997, 998, 1001, 1006, 1077, 1081, 1082, 1114, 1130, 1133, 1142, 1158, 1159, 1174, 1181, 1228], "ζ = 1/4*": [37, 45, 70, 78, 104, 107, 117, 130, 130, 136, 144, 147, 150, 154, 156, 167, 170, 175, 178, 190, 192, 198, 200, 201, 210, 215, 217, 219, 223, 231, 232, 238, 242, 249, 250, 290, 417, 425, 440, 445, 482, 493, 500, 505, 580, 584, 599, 601, 611, 615, 623, 626, 650, 656, 659, 661, 998, 998, 1001, 1005, 1077, 1077, 1087, 1111, 1120, 1143, 1146, 1151, 1161, 1167, 1196, 1224], "ζ = 1/2": [64, 64, 83, 83, 109, 109, 117, 117, 138, 138, 146, 146, 161, 161, 165, 165, 166, 166, 181, 181, 189, 189, 200, 200, 210, 210, 217, 217, 233, 233, 239, 239, 244, 244, 262, 262, 420, 420, 444, 444, 487, 487, 503, 503, 582, 582, 598, 598, 615, 615, 624, 624, 653, 653, 661, 661, 998, 998, 1002, 1002, 1076, 1076, 1095, 1095, 1134, 1134, 1148, 1148, 1164, 1164, 1213, 1213]}}, "density_of_states": {"bin_width_cm-1": 100, "percent_of_modes": [5, 26, 18, 0, 10, 6, 12, 0, 0, 3, 7, 10, 2]}, "mean_frequency_cm-1": 489, "mean_frequency_by_element_cm-1": {"Ca": 189, "S": 691, "O": 513}, "debye_temperature_of_the_mean_frequency_K": 937, "widest_gap_cm-1": 325, "branch_groups": [{"branches": 36, "range_cm-1": [0, 336], "kinetic_energy_percent": {"O": 56, "Ca": 33, "S": 11}}, {"branches": 4, "range_cm-1": [417, 445], "kinetic_energy_percent": {"O": 99}}, {"branches": 4, "range_cm-1": [480, 506], "kinetic_energy_percent": {"O": 99}}, {"branches": 8, "range_cm-1": [579, 628], "kinetic_energy_percent": {"O": 79, "S": 21}}, {"branches": 4, "range_cm-1": [650, 672], "kinetic_energy_percent": {"O": 77, "S": 22}}, {"branches": 4, "range_cm-1": [997, 1006], "kinetic_energy_percent": {"O": 98}}, {"branches": 12, "range_cm-1": [1072, 1254], "kinetic_energy_percent": {"O": 57, "S": 43}}], "zero_point_energy_meV_per_atom": 90.9, "vibrational_free_energy_meV_per_atom": {"50 K": 91, "100 K": 89, "200 K": 81, "298 K": 65, "600 K": -12, "1000 K": -167}, "vibrational_entropy_J_per_K_mol_atoms": {"50 K": 1.1, "100 K": 4.6, "200 K": 11.9, "298 K": 17.8, "600 K": 31.1, "1000 K": 42.6}, "isochoric_heat_capacity_J_per_K_mol_atoms": {"50 K": 2.8, "100 K": 7.7, "200 K": 13.1, "298 K": 16.4, "600 K": 21.4, "1000 K": 23.5}, "isochoric_specific_heat_at_298_K_J_per_g_K": 0.723, "mean_on_site_force_constant_N_per_m": {"Ca": 97, "S": 1255, "O": 368}, "rms_displacement_along_one_axis_at_298_K_Å": {"Ca": 0.093, "S": 0.077, "O": 0.106}, "rms_displacement_along_one_axis_at_0_K_Å": {"Ca": 0.051, "S": 0.041, "O": 0.062}, "rms_displacement_by_axis_at_298_K_Å": {"Ca": {"a": 0.094, "b": 0.09, "c": 0.093}, "S": {"a": 0.075, "b": 0.077, "c": 0.077}, "O": {"a": 0.104, "b": 0.107, "c": 0.104}}}, "measured": ["Measured on CaSO4 (anhydrous, Cmcm): heat capacity 99.6 J/(mol K) (298 K).", "Measured on CaSO4 (β): heat capacity 99 J/(mol K) (298 K).", "Measured on CaSO4 (Cmcm): highest zone-centre phonon 1160 cm⁻¹ (Raman).", "Measured on CaSO4 (anhydrite (insoluble), Cmcm): standard entropy 106.69 J/(mol K).", "Measured on CaSO4 (Cmcm): standard entropy 105.23 J/(mol K), or 17.538 J/(K·mol of atoms).", "Measured on CaSO4 (insoluble form, Cmcm): standard entropy 106.7 J/(mol K) (298 K)."], "ground_state": {"method": "r²SCAN", "program": "dft", "energy_above_hull_meV_per_atom": 14, "magnetic_order": "none"}, "notes_on_the_results": {"notes": ["The zone's boundary is listed only where a wave doubles the cell. The softest mode there has 49% of its kinetic energy on O, 34% on Ca and 17% on S. O moves furthest.", "The remaining notes are on the crystal's structure and ground state.", "The crystal lies 14 meV per atom above another structure of this formula, a measured one (COD 9017811) in space group Cmcm."]}, "run_times": {"this_property": ["r²SCAN single point (24 atoms, 48 k-points): 16 s on 4 vCPUs (AMD EPYC).", "r²SCAN single point, 162 runs: from 7 s (24 atoms, 48 k-points) to 26 s (48 atoms, 24 k-points) on 16 vCPUs, summing to 47 min.", "r²SCAN DFPT permittivity and Born charges with their ground state (24 atoms, 36 k-points, further k-points of its own for the field's response): 16 s on 16 vCPUs (AMD EPYC).", "phonopy, phonon spectrum and thermal properties from given force constants (24 atoms): 5 s on 4 vCPUs (AMD EPYC).", "phonopy, phonon density of states from given force constants (24 atoms): 3 s on 4 vCPUs (AMD EPYC).", "phonopy, phonon dispersion from given force constants (24 atoms): 1 s on 4 vCPUs (AMD EPYC).", "Together these used 13 vCPU-hours."]}}